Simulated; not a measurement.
{"formula": "CaCu2(P2O7)2", "space_group": "P-1", "property": "orbital make-up of the electronic states", "method": {"name": "r²SCAN, with Löwdin's projections of the states", "program": "our DFT code", "known_error": "In our tests on 61 crystals, our DFT code and VASP agreed within 0.05 eV on a centre and 1 point on a share nine times in ten, but another choice of orbitals often changes a share by 10 to 60% of itself, and typically moves a centre by 0.1 eV, or by 0.3 for an early metal's d and 0.7 for a metal's p."}, "notes": ["Our DFT code projects the states on free atoms' orbitals, made orthogonal by Löwdin's method, and our own script averages over energy, so counts and shares are approximate.", "A shell's centre is the mean energy of the middle 80% of its filled states, over all its element's atoms, and its marks are the means around their 10% and 90% points. Its count includes its share of the bonds, so a formally empty shell has one too.", "What a shell has below the lowest energy that is counted, as in the 2s bands of N, O and F, is left out, so its count can be short.", "Energies are from the valence-band top, and states are counted down to −12 eV. A shell may have gaps between its marks, so its centre is a mean and needn't be a level. Weight in a distant band can pull a mark far out, and the centre too.", "The shares of the highest filled and the lowest empty state are means over any states that are degenerate with them. Those within 0.3 eV can differ, since a flatter band nearby can outweigh that state.", "The rest of the states lies in shells that aren't named, such as most elements' outer s, or in no orbital, as between the atoms. Most metals' empty p shells aren't projected on, so their neighbours' counts and shares take in part of that weight.", "The empty d shell of Ca is projected on for the shares, and not for the counts.", "The d shell of Ca is wide enough to take in part of the neighbours' states, so its weight in the filled states can be too high.", "The remaining notes are on the crystal's structure and ground state.", "In our tests on oxides and fluorides of Cu or Ag that is beyond divalent, the gap in r²SCAN was typically 45 to 65% narrower than HSE06's, which may itself be too wide."], "values": {"filled_shells": {"Cu 3d": {"electrons_per_atom": 9.0, "centre_eV": -2.57, "lower_mark_eV": -5.4, "upper_mark_eV": -0.7}, "P 3p": {"electrons_per_atom": 1.1, "centre_eV": -5.34, "lower_mark_eV": -9.0, "upper_mark_eV": -1.9}, "O 2p": {"electrons_per_atom": 5.0, "centre_eV": -3.02, "lower_mark_eV": -6.9, "upper_mark_eV": -0.6}}, "shares_within_0.3_eV_of_the_valence_band_top_percent": {"O 2p": 74, "Cu 3d": 22, "P 3p": 1, "the rest": 3}, "shares_within_0.3_eV_of_the_conduction_band_bottom_percent": {"O 2p": 53, "Cu 3d": 40, "P 3p": 1, "the rest": 6}, "shares_of_the_highest_filled_state_percent": {"O 2p": 70, "Cu 3d": 26, "P 3p": 1, "the rest": 2}, "shares_of_the_lowest_empty_state_percent": {"O 2p": 52, "Cu 3d": 40, "P 3p": 1, "Ca 3d": 1, "the rest": 6}}, "structure": {"cell": {"a": 5.289, "b": 7.88, "c": 12.699, "alpha": 90.89, "beta": 92.59, "gamma": 89.8}, "sites": [["Ca", "2i", 0.2129, 0.1788, 0.2283], ["Cu", "2i", 0.2297, 0.1443, 0.8787], ["Cu", "2i", 0.2628, 0.6401, 0.6228], ["P", "2i", 0.1889, 0.3019, 0.512], ["P", "2i", 0.2349, 0.5322, 0.8346], ["P", "2i", 0.2655, 0.0289, 0.6678], ["P", "2i", 0.3185, 0.8098, 0.9861], ["O", "2i", 0.0349, 0.442, 0.1988], ["O", "2i", 0.0896, 0.1233, 0.7434], ["O", "2i", 0.1005, 0.6613, 0.4942], ["O", "2i", 0.1391, 0.8514, 0.6574], ["O", "2i", 0.2022, 0.9073, 0.8892], ["O", "2i", 0.1944, 0.842, 0.0862], ["O", "2i", 0.2161, 0.1115, 0.5559], ["O", "2i", 0.2857, 0.6162, 0.9498], ["O", "2i", 0.314, 0.3014, 0.4091], ["O", "2i", 0.3102, 0.4105, 0.6021], ["O", "2i", 0.3424, 0.3537, 0.8463], ["O", "2i", 0.3885, 0.1624, 0.0122], ["O", "2i", 0.4141, 0.627, 0.7611], ["O", "2i", 0.463, 0.975, 0.2994]], "relaxed_in": "r²SCAN", "starting_structure": "a calculated one from the Materials Project"}, "ground_state": {"method": "r²SCAN", "program": "our DFT code", "energy_above_hull_meV_per_atom": 84, "magnetic_order": "none"}, "run_times": {"this_property": ["Our DFT code, r²SCAN single point with density of states, 2 runs (42 atoms, 72 k-points, 385-point k-mesh for the density of states): 2.6 to 2.7 min each on 16 vCPUs (AMD EPYC).", "Of these, the runs added for the analysis of the shells (methods run: r²SCAN) used 42 vCPU-minutes.", "Of these, the runs added for the analysis of the band edges (methods run: r²SCAN) used 43 vCPU-minutes.", "A calculation may also rest on runs that weren't added for it."]}}